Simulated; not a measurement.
{"formula": "CsZnCrSe3", "space_group": "P2_1/m", "property": "effective masses", "method": {"name": "r²SCAN+rVV10 without spin–orbit coupling or phonons, as the bare bands' conductivity masses, averaged over each edge's carriers at 300 K", "program": "The DFT code and BoltzTraP2 26.3.1", "known_error": "We have no test on magnets, whose masses depend strongly on the functional."}, "notes": ["A carrier's mass is the harmonic mean over directions.", "The distance to the next band is the least at one k-point, among the states within 0.1 eV of the edge.", "A density-of-states mass is that of one band with both spins which would hold as many carriers.", "The moments are held in their order, which a real crystal may have lost at 300 K. Another order, even of nearly the same energy, can halve or double a heavy mass.", "Coordinates of k are in the reciprocal axes of the conventional cell.", "The remaining notes are on the crystal's structure and ground state.", "Without a U, the gap in r²SCAN+rVV10 of a compound with moments on an open d shell can be several times too narrow.", "r²SCAN+rVV10 can choose the wrong magnetic order, or give one to a crystal that really has none."], "caution": "The crystal's structure or ground state is in some doubt; see the notes after the results.", "values": {"electron_mass_mₑ": 0.83, "electron_masses_by_direction_mₑ": {"along [101]": 0.43, "along b": 1.2, "at 5° from [10−1]": 2.2}, "electron_density_of_states_mass_mₑ": 0.57, "effective_density_of_conduction_states_at_300_K_per_cm3": 1.1e+19, "conduction_bottom_at": "zone-boundary point k = (0, 0, 0.5)", "distance_to_the_next_conduction_band_of_its_spin_eV": 0.36, "distance_to_the_conduction_bottom_of_the_other_spin_eV": 0.92, "hole_mass_mₑ": 1.5, "hole_masses_by_direction_mₑ": {"at 3° from the normal to the bc plane": 0.9, "along b": 1.9, "at 3° from c": 3.3}, "hole_density_of_states_mass_mₑ": 1.5, "effective_density_of_valence_states_at_300_K_per_cm3": 4.4e+19, "valence_top_at": "Γ", "distance_to_the_next_valence_band_of_its_spin_eV": 0.09, "distance_to_the_valence_top_of_the_other_spin_eV": 0.15}, "structure": {"cell": {"a": 9, "b": 3.885, "c": 10.024, "beta": 114.5}, "sites": [["Cs", "2e", 0.2326, 0.25, 0.2545], ["Zn", "2e", 0.0817, 0.25, 0.6122], ["Cr", "2e", 0.6672, 0.25, 0.1362], ["Se", "2e", 0.1381, 0.25, 0.8658], ["Se", "2e", 0.5181, 0.25, 0.8648], ["Se", "2e", 0.7797, 0.25, 0.4372]], "relaxed_in": "r²SCAN+rVV10", "starting_structure": "a calculated one from the Open Quantum Materials Database"}, "ground_state": {"method": "r²SCAN+rVV10", "program": "dft", "energy_above_hull_meV_per_atom": 36, "magnetic_order": "ferromagnetic", "kind_of_order_is_decided_in_this_method": false}, "notes_on_the_results": {"notes": ["The remaining notes are on the crystal's structure and ground state.", "The magnetic order is undecided, since the lowest states are too close to rank with confidence.", "The gap depends on the order: in r²SCAN+rVV10 and on the same k-points, another state, with opposed spins and no net moment, has a gap that is 0.10 eV wider."]}, "run_times": {"this_property": ["r²SCAN+rVV10 single point with band energies, 7 runs (12 atoms, 120 k-points, spin-polarised): from 16 s (bands at 68 k-points) to 88 s (bands at 320 k-points) on 16 vCPUs, summing to 4.7 min.", "BoltzTraP2, band interpolation and Boltzmann transport (12 atoms, 9 bands, 633 irreducible k-points): 20 s on 4 vCPUs (AMD EPYC).", "Together these used 76 vCPU-minutes."]}}